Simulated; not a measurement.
{"formula": "Mg2Cd3TeS4", "space_group": "I-4m2", "property": "point defect", "of": {"defect": "S vacancy", "site": ["S", "4f", 0, 0.5, 0.6375]}, "method": {"name": "DD-RSH-CAM supercell at one k-point, with the atoms held where r²SCAN+rVV10 left them after a search in PBEsol, and corrected for its size", "program": "VASP 6.6.1, with our DFT code for the band gap and the permittivities, and pydefect 0.10.1 for the correction", "known_error": "Seven anion vacancies' levels were 0.2 eV from measured ones on average."}, "notes": ["Charges from +2 to −2 were calculated, in a supercell of 90 atoms whose images lie 12.6 Å apart. There, at one mean-value k-point, away from Γ, VASP relaxed 14 defect structures with PBEsol, and then, with r²SCAN+rVV10, the best at each charge that the defect held. A relaxation stops, often at its first step in the second functional, once it is predicted to gain under 4 meV more in the first or 8 meV in the second, and that gain is counted. One that runs out of steps may have up to 50 meV left. The size correction (after Kumagai and Oba) uses a static permittivity of 8.2 to 8.3 by axis. Of two sites it is on the one that is lowest at a charge of +2, by 0.32 eV in PBEsol. Its other charges were started only there, and on another site its levels may differ.", "The remaining notes are on the crystal's structure and ground state.", "The gap in r²SCAN+rVV10 is typically 20 to 30% too narrow, by our tests."], "caution": "Some of these results are doubtful; see the notes after them.", "values": {"host_band_gap_eV": 2.31, "stable_charges": [2, 0], "further_charges_may_be_stable": true, "transition_levels": [{"charges": "+2/0", "above_valence_band_eV": 1.05, "below_conduction_band_eV": 1.26}]}, "structure": {"cell": {"a": 4.211, "c": 28.906}, "sites": [["Mg", "4e", 0, 0, 0.4066], ["Cd", "2a", 0, 0, 0], ["Cd", "4e", 0, 0, 0.1875], ["Te", "2c", 0, 0.5, 0.25], ["S", "4f", 0, 0.5, 0.0495], ["S", "4f", 0, 0.5, 0.6375]], "relaxed_in": "r²SCAN+rVV10", "starting_structure": "a calculated one, made by putting other elements into a structure from the Materials Project or the Crystallography Open Database and relaxing it with the learned potential PET-OMat"}, "ground_state": {"method": "r²SCAN+rVV10", "program": "our DFT code", "energy_above_hull_meV_per_atom": 51, "magnetic_order": "none"}, "notes_on_the_results": {"notes": ["VASP then ran DD-RSH-CAM on five of the defect's structures and on the perfect cell, with the atoms held. Those are the states that were stable in r²SCAN or might become so, and the hybrid hasn't tested any other charge. The valence-band top is the perfect cell's highest level, moved by r²SCAN's step from its k-point to the true top, and the gap of 2.3 eV is DD-RSH-CAM's by our DFT code. These values leave out spin–orbit coupling, which narrows the ground state's gap by 0.09 eV. DD-RSH-CAM's share of exact exchange falls from 100% at short range to 19% at long range, which is the inverse of the crystal's electronic permittivity, and is half way between at 0.4 Å.", "As the Fermi level rises through the gap, the defect's charge goes from +2 to 0. (+2/0) lies 1.05 eV above the valence-band top and 1.26 eV below the conduction-band bottom. It takes more than one electron at once (negative U), and there the charge +1 lies 0.86 eV higher. No negative state was found to be stable in the gap (though the crossing (0/−1) lies only 0.13 eV inside the conduction band).", "Counting from the valence-band top, the study from r²SCAN+rVV10's energies, in HSE06's gap of 1.8 eV, has (+2/0) at 0.48 eV. That puts (+2/0) 1.29 eV below HSE06's conduction-band bottom.", "At a charge of +2, its 2 nearest Mg (at first 2.46 Å away) move about 0.65 Å outwards, and its 2 nearest Cd (at first 2.55 Å away) move about 0.9 Å outwards. At a charge of 0, its 2 nearest Mg (at first 2.46 Å away) move about 0.05 Å outwards, and its 2 nearest Cd (at first 2.55 Å away) move about 0.7 Å inwards.", "The study in r²SCAN has these doubts, which the hybrid hasn't tested. With the Fermi level at the conduction-band bottom, Te on S's site and a distant vacancy of Te together cost 1.3 eV less, so there this vacancy may turn into such a pair."]}, "run_times": {"this_property": ["Our DFT code, r²SCAN DFPT permittivity and Born charges with their ground state (10 atoms, 128 k-points, further k-points of its own for the field's response): 3.4 min on 4 vCPUs (Intel Xeon Platinum 8488C).", "Our DFT code, RPA@r²SCAN dielectric matrix at one q-point with its ground state (10 atoms, 9 k-points, 1,069 empty bands, 150 eV screening cutoff): 57 s on 16 vCPUs (AMD EPYC).", "Our DFT code, DD-RSH-CAM single point (10 atoms, 81 k-points): 75 s on 16 vCPUs (AMD EPYC).", "Our DFT code, DD-RSH-CAM's screened stand-in single point with band energies (10 atoms, 81 k-points, bands at 1 k-point): 1.7 min on 16 vCPUs (AMD EPYC).", "Our DFT code, r²SCAN single point, 2 runs (10 atoms): 8 s (49 k-points) and 33 s (243 k-points) on 4 vCPUs (Intel Xeon).", "Our DFT code, r²SCAN single point with band energies, 2 runs (10 atoms, 49 k-points): 5 s (bands at 8 k-points) and 15 s (bands at 34 k-points) on 4 vCPUs (AMD EPYC).", "Our DFT code, HSE06 single point with band energies (10 atoms, 81 k-points, bands at 1 k-point): 97 s on 16 vCPUs (AMD EPYC).", "Our DFT code, r²SCAN single point with band energies (10 atoms, 81 k-points, bands at 4 k-points): 11 s on 4 vCPUs (AMD EPYC).", "Our DFT code, r²SCAN DFPT Γ-point phonons, permittivity and Born charges with their ground state (10 atoms, 81 k-points, 200-point k-mesh for the density and further k-points of its own for the field's response): 67 s on 16 vCPUs (AMD EPYC).", "pydefect, finite-size charge corrections, 19 runs: 2 to 3 s each on 4 vCPUs (AMD EPYC), summing to 47 s.", "Its runs, timed or not, include those on the perfect crystal, and the semilocal search for the defect's structures."]}}